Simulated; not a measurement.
{"property": "core-level binding energies and their shifts (XPS)", "molecule": "Ge(dmamp)2", "molecule_name": "bis(1-dimethylamino-2-methyl-2-propoxo)germanium", "structure_from": "One conformer of a single free molecule, which r²SCAN+rVV10 in our DFT code relaxed from the learned potential OrbMol's. Some such vapours are largely dimers, and some of these compounds may never have been made.", "series": ["Core levels of compounds of Ge, as free molecules, changing the ligands", "Core levels of the compounds M(dmamp)2, as free molecules, changing the central atom M"], "definition": "A binding energy is the energy that takes one electron out of that atom's core shell, with the other electrons relaxed and the nuclei held, as in the main line of an X-ray photoelectron spectrum (XPS). It counts from the vacuum level. A shift is this line less the other, so that a positive one is a higher binding energy. Its initial-state part is the change in the depth of the shell's Kohn–Sham level without a hole, and its final-state part is the rest, which is negative where the hole is better screened. Satellites, multiplets and vibrations are left out.", "method": "Plane-wave PAW DFT in VASP 6.6.1, in r²SCAN, HSE06, RPBE and PBEsol, all on that one structure, with a cutoff of 450 eV, real-space projectors, Gaussian smearing of 0.05 eV and a cube 19 Å wide, with the Coulomb kernel cut off. The PAW files are Ge_d, O, C, N_GW and H. Each energy is the difference of two self-consistent total energies, with and without the hole (ΔSCF). The hole is spherical and has no spin, and the rest of the core is frozen. The runs have no spin. The electron leaves the molecule. With a hole the bands' fillings are held, with few or no empty bands, so VASP's warnings of too few bands and of their order are expected. The energy is minimised until a step gains under 3 meV, or for at most 40 steps (twice, if those still gain over 30), in PBEsol from the ground state's orbitals, and then in each other functional from the last one's. That aims at the state which grows out of the ground state, though where the hole pulls an empty level down, electrons can drift into it. Ge's 3d shell is in the valence, so a hole in its 3p shell stands in for one in 3d. Charges are Bader's, from critic2, and count the hole's own. They're only a rough guide to a shift, since a hole makes its atom's basin swell, and the border between two atoms of one element moves easily.", "scale": "The calculation gives only differences, so each functional is made to match one measured line of each element, which no shift depends on: Ge 3d5/2 at 36.85 eV in GeH4 gas (our estimate from the unresolved doublet's 36.9 eV in Perry and Jolly, 1973, on a later calibration); O 1s at 539.9 eV in H2O gas (as given by Ozaki et al., 2016); C 1s at 290.84 eV in CH4 gas (as given by Wang and Chong, 2025); N 1s at 405.52 eV in NH3 gas (as given by Jana and Herbert, 2023).", "known_errors": "Our lab check was on free molecules. r²SCAN missed 90 measured shifts between two gases or two atoms of one by 0.14 eV on average, or 7% of their mean size (HSE06 by 0.16 eV, RPBE by 0.21 eV and PBEsol by 0.17 eV), and by 0.8 at most, and had the right sign in 86 of the 86 of 0.2 eV or more. That met our own marks. On the molecules by which we chose the PAW files, r²SCAN's shifts differed on average from those of all-electron PySCF, whose whole core relaxes, by 0.04 eV for Ge (1%; 5 molecules; 0.10 eV in the final-state part alone), 0.03 eV for O (2%; 8 molecules; 0.05 eV in the final-state part alone), 0.05 eV for C (1%; 10 molecules; 0.03 eV in the final-state part alone) and 0.04 eV for N (1%; 8 molecules; 0.02 eV in the final-state part alone). A line also depends on its structure: bonds 0.02 Å shorter moved one molecule's Hf 4f by 0.22 eV.", "lines": [{"line": "Ge 3d5/2", "atom": "Ge1", "which_is": "Ge bonded to 2 O and N", "atoms_like_it_with_itself": 1, "bond_lengths_ang": {"O": [1.85, 1.88], "N": [2.29]}, "binding_energy_eV": {"r²SCAN": 34.71, "HSE06": 34.88, "RPBE": 34.68, "PBEsol": 34.72}, "shifts": [{"from": "free GeH4's Ge bonded to 4 H", "eV": {"r²SCAN": -2.14, "HSE06": -1.97, "RPBE": -2.17, "PBEsol": -2.13}, "initial-state_part_in_r²SCAN_eV": -1.28, "final-state_part_in_r²SCAN_eV": -0.86}], "in_r²SCAN": {"bader_charge_without_and_with_the_hole_e": [1.2, 1.56]}}, {"line": "O 1s", "atom": "O2", "which_is": "O bonded to C and Ge", "atoms_like_it_with_itself": 1, "bond_lengths_ang": {"C": [1.41], "Ge": [1.85]}, "binding_energy_eV": {"r²SCAN": 535.55, "HSE06": 535.52, "RPBE": 535.44, "PBEsol": 535.7}, "shifts": [{"from": "free H2O's O bonded to 2 H", "eV": {"r²SCAN": -4.34, "HSE06": -4.38, "RPBE": -4.46, "PBEsol": -4.2}, "initial-state_part_in_r²SCAN_eV": -1.65, "final-state_part_in_r²SCAN_eV": -2.69}], "in_r²SCAN": {"bader_charge_without_and_with_the_hole_e": [-1.22, -0.72]}}, {"line": "C 1s", "atom": "C3", "which_is": "C bonded to O and 3 C", "atoms_like_it_with_itself": 1, "bond_lengths_ang": {"O": [1.41], "C": [1.53, 1.53, 1.56]}, "binding_energy_eV": {"r²SCAN": 291.27, "HSE06": 291.35, "RPBE": 291.17, "PBEsol": 291.37}, "shifts": [{"from": "free CH4's C bonded to 4 H", "eV": {"r²SCAN": 0.43, "HSE06": 0.51, "RPBE": 0.33, "PBEsol": 0.53}, "initial-state_part_in_r²SCAN_eV": 1.85, "final-state_part_in_r²SCAN_eV": -1.42}], "in_r²SCAN": {"bader_charge_without_and_with_the_hole_e": [0.62, -0.48]}}, {"line": "C 1s", "atom": "C4", "which_is": "C bonded to 3 H and C", "atoms_like_it_with_itself": 2, "bond_lengths_ang": {"H": [1.09, 1.09, 1.09], "C": [1.53]}, "binding_energy_eV": {"r²SCAN": 289.67, "HSE06": 289.69, "RPBE": 289.62, "PBEsol": 289.7}, "shifts": [{"from": "free CH4's C bonded to 4 H", "eV": {"r²SCAN": -1.17, "HSE06": -1.15, "RPBE": -1.22, "PBEsol": -1.14}, "initial-state_part_in_r²SCAN_eV": -0.16, "final-state_part_in_r²SCAN_eV": -1.01}], "in_r²SCAN": {"bader_charge_without_and_with_the_hole_e": [-0.05, -1.11], "range_of_the_like_atoms'_initial-state_shifts_from_this_one_eV": [0.0, 0.05]}}, {"line": "C 1s", "atom": "C5", "which_is": "C bonded to 2 H, N and C", "atoms_like_it_with_itself": 1, "bond_lengths_ang": {"H": [1.09, 1.1], "N": [1.47], "C": [1.56]}, "binding_energy_eV": {"r²SCAN": 290.67, "HSE06": 290.72, "RPBE": 290.61, "PBEsol": 290.72}, "shifts": [{"from": "free CH4's C bonded to 4 H", "eV": {"r²SCAN": -0.17, "HSE06": -0.12, "RPBE": -0.23, "PBEsol": -0.12}, "initial-state_part_in_r²SCAN_eV": 1.11, "final-state_part_in_r²SCAN_eV": -1.28}], "in_r²SCAN": {"bader_charge_without_and_with_the_hole_e": [0.29, -0.73]}}, {"line": "N 1s", "atom": "N6", "which_is": "N bonded to 3 C and Ge", "atoms_like_it_with_itself": 1, "bond_lengths_ang": {"C": [1.46, 1.46, 1.47], "Ge": [2.29]}, "binding_energy_eV": {"r²SCAN": 404.96, "HSE06": 405.03, "RPBE": 404.91, "PBEsol": 405.12}, "shifts": [{"from": "free NH3's N bonded to 3 H", "eV": {"r²SCAN": -0.56, "HSE06": -0.49, "RPBE": -0.61, "PBEsol": -0.4}, "initial-state_part_in_r²SCAN_eV": 1.49, "final-state_part_in_r²SCAN_eV": -2.05}], "in_r²SCAN": {"bader_charge_without_and_with_the_hole_e": [-1.15, -1.15]}}, {"line": "C 1s", "atom": "C7", "which_is": "C bonded to 3 H and N", "atoms_like_it_with_itself": 2, "bond_lengths_ang": {"H": [1.09, 1.09, 1.1], "N": [1.46]}, "binding_energy_eV": {"r²SCAN": 291.12, "HSE06": 291.15, "RPBE": 291.04, "PBEsol": 291.1}, "shifts": [{"from": "free CH4's C bonded to 4 H", "eV": {"r²SCAN": 0.28, "HSE06": 0.31, "RPBE": 0.2, "PBEsol": 0.26}, "initial-state_part_in_r²SCAN_eV": 1.18, "final-state_part_in_r²SCAN_eV": -0.9}], "in_r²SCAN": {"bader_charge_without_and_with_the_hole_e": [0.28, -0.79]}}, {"line": "O 1s", "atom": "O8", "which_is": "O bonded to C and Ge", "atoms_like_it_with_itself": 1, "bond_lengths_ang": {"C": [1.41], "Ge": [1.88]}, "binding_energy_eV": {"r²SCAN": 535.57, "HSE06": 535.52, "RPBE": 535.44, "PBEsol": 535.71}, "shifts": [{"from": "free H2O's O bonded to 2 H", "eV": {"r²SCAN": -4.33, "HSE06": -4.38, "RPBE": -4.46, "PBEsol": -4.19}, "initial-state_part_in_r²SCAN_eV": -1.57, "final-state_part_in_r²SCAN_eV": -2.76}], "in_r²SCAN": {"bader_charge_without_and_with_the_hole_e": [-1.22, -0.72]}}, {"line": "C 1s", "atom": "C9", "which_is": "C bonded to O and 3 C", "atoms_like_it_with_itself": 1, "bond_lengths_ang": {"O": [1.41], "C": [1.53, 1.53, 1.54]}, "binding_energy_eV": {"r²SCAN": 291.31, "HSE06": 291.38, "RPBE": 291.21, "PBEsol": 291.42}, "shifts": [{"from": "free CH4's C bonded to 4 H", "eV": {"r²SCAN": 0.47, "HSE06": 0.54, "RPBE": 0.37, "PBEsol": 0.58}, "initial-state_part_in_r²SCAN_eV": 1.87, "final-state_part_in_r²SCAN_eV": -1.4}], "in_r²SCAN": {"bader_charge_without_and_with_the_hole_e": [0.63, -0.46]}}, {"line": "C 1s", "atom": "C10", "which_is": "C bonded to 3 H and C", "atoms_like_it_with_itself": 2, "bond_lengths_ang": {"H": [1.09, 1.09, 1.09], "C": [1.53]}, "binding_energy_eV": {"r²SCAN": 289.9, "HSE06": 289.91, "RPBE": 289.85, "PBEsol": 289.94}, "shifts": [{"from": "free CH4's C bonded to 4 H", "eV": {"r²SCAN": -0.94, "HSE06": -0.93, "RPBE": -0.99, "PBEsol": -0.9}, "initial-state_part_in_r²SCAN_eV": 0.01, "final-state_part_in_r²SCAN_eV": -0.95}], "in_r²SCAN": {"bader_charge_without_and_with_the_hole_e": [0.03, -1.11]}}, {"line": "C 1s", "atom": "C11", "which_is": "C bonded to 2 H, N and C", "atoms_like_it_with_itself": 1, "bond_lengths_ang": {"H": [1.09, 1.1], "N": [1.46], "C": [1.54]}, "binding_energy_eV": {"r²SCAN": 290.68, "HSE06": 290.73, "RPBE": 290.61, "PBEsol": 290.73}, "shifts": [{"from": "free CH4's C bonded to 4 H", "eV": {"r²SCAN": -0.16, "HSE06": -0.11, "RPBE": -0.23, "PBEsol": -0.11}, "initial-state_part_in_r²SCAN_eV": 1.11, "final-state_part_in_r²SCAN_eV": -1.27}], "in_r²SCAN": {"bader_charge_without_and_with_the_hole_e": [0.36, -0.73]}}, {"line": "N 1s", "atom": "N12", "which_is": "N bonded to 3 C", "atoms_like_it_with_itself": 1, "bond_lengths_ang": {"C": [1.46, 1.46, 1.46]}, "binding_energy_eV": {"r²SCAN": 404.6, "HSE06": 404.63, "RPBE": 404.55, "PBEsol": 404.76}, "shifts": [{"from": "free NH3's N bonded to 3 H", "eV": {"r²SCAN": -0.92, "HSE06": -0.89, "RPBE": -0.97, "PBEsol": -0.76}, "initial-state_part_in_r²SCAN_eV": 1.09, "final-state_part_in_r²SCAN_eV": -2.01}], "in_r²SCAN": {"bader_charge_without_and_with_the_hole_e": [-1.13, -1.15]}}, {"line": "C 1s", "atom": "C13", "which_is": "C bonded to 3 H and N", "atoms_like_it_with_itself": 2, "bond_lengths_ang": {"H": [1.09, 1.09, 1.1], "N": [1.46]}, "binding_energy_eV": {"r²SCAN": 290.85, "HSE06": 290.87, "RPBE": 290.77, "PBEsol": 290.84}, "shifts": [{"from": "free CH4's C bonded to 4 H", "eV": {"r²SCAN": 0.01, "HSE06": 0.03, "RPBE": -0.07, "PBEsol": 0.0}, "initial-state_part_in_r²SCAN_eV": 0.93, "final-state_part_in_r²SCAN_eV": -0.92}], "in_r²SCAN": {"bader_charge_without_and_with_the_hole_e": [0.38, -0.76], "range_of_the_like_atoms'_initial-state_shifts_from_this_one_eV": [0.0, 0.19]}}], "agreement_of_the_functionals": {"shifts_whose_sign_they_agree_on": 12, "shifts_whose_sign_they_disagree_on": 0, "other_shifts_within_0.1_eV_of_zero_in_one_or_more": 1, "their_mean_span": "0.17 eV, or 14% of the shifts' mean size"}, "structure": {"about": "In Å. The atoms with lines are numbered.", "atoms": ["Ge1 0.00 0.00 0.00", "O2 -1.19 -0.62 1.28", "C3 -2.34 0.12 1.62", "C4 -3.57 -0.48 0.93", "C5 -2.20 1.60 1.15", "N6 -0.79 1.95 0.90", "C7 -0.68 3.11 0.02", "O8 -1.23 0.43 -1.35", "C9 -1.18 -0.30 -2.55", "C10 -2.43 0.04 -3.36", "C11 -1.23 -1.80 -2.21", "N12 -0.28 -2.18 -1.17", "C13 -0.83 -3.19 -0.26", "C -2.54 0.02 3.14", "C -0.03 2.16 2.14", "H -3.40 -0.48 -0.15", "H -4.47 0.09 1.15", "H -3.72 -1.51 1.27", "H -2.59 -1.03 3.42", "H -1.71 0.48 3.68", "H -3.47 0.51 3.44", "H -2.64 2.29 1.89", "H -2.71 1.72 0.20", "H -0.48 2.96 2.75", "H -0.01 1.23 2.71", "H 0.99 2.43 1.88", "H -1.19 2.88 -0.91", "H 0.38 3.29 -0.19", "H -1.11 4.01 0.48", "C 0.06 0.10 -3.37", "C 1.00 -2.64 -1.70", "H -2.44 1.11 -3.58", "H -3.33 -0.20 -2.79", "H -2.46 -0.51 -4.30", "H -0.04 1.14 -3.67", "H 0.97 0.02 -2.77", "H 0.17 -0.51 -4.26", "H -1.10 -2.42 -3.11", "H -2.23 -2.00 -1.82", "H 1.42 -1.92 -2.39", "H 1.70 -2.78 -0.88", "H 0.89 -3.60 -2.23", "H -1.04 -4.13 -0.79", "H -0.10 -3.39 0.53", "H -1.73 -2.80 0.20"]}, "run_times": ["the ground state of a molecule in VASP, in PBEsol and then RPBE and then r²SCAN and then HSE06 (45 atoms): 404 s on 16 vCPUs (Intel Xeon).", "a core hole of a molecule in VASP, in PBEsol and then RPBE and then r²SCAN and then HSE06, 13 runs (45 atoms): 329 to 548 s each on 16 vCPUs (AMD EPYC, Intel Xeon)."]}